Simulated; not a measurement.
{"defect": "Ge in place of Hf", "place": "1.1 Å into the amorphous HfO₂ from interface 1, amorphous InGaZn₄O₇ under amorphous HfO₂", "stack": "amorphous HfO₂ on amorphous InGaZn₄O₇", "series": ["an impurity on one Hf site of amorphous HfO₂ (at atom Hf175) in a stack of amorphous HfO₂ on amorphous InGaZn₄O₇, by its element"], "model": "The clean cell has 263 atoms and is 11.0 × 11.0 Å in the plane. It repeats 14 Å of amorphous InGaZn₄O₇ and 12 Å of amorphous HfO₂, with no vacuum. The periodic stack has 14 Å of amorphous InGaZn₄O₇ and 12 Å of amorphous HfO₂, with two abrupt interfaces and no hydrogen. Both glasses were melted and quenched together, with walls to keep their cations from mixing, on the learned potential NEP89, and then annealed on the learned potential PET-MAD, while a restraint kept the layers from polarising along the normal. This one was chosen from 10 that r²SCAN relaxed, by their energies, gaps, built-in fields and odd coordinations. r²SCAN aged it by keeping whichever of 560 local disturbances lowered it, and relaxed its atoms and its period at a fixed area. It is one model of many possible local structures.", "method": "Plane-wave PAW DFT in our DFT code, with waves that fade out about a cutoff of 510 eV and end at 561, the one k-point (¼, ¼, ¼) and 0.01 eV of Gaussian smearing. The meta-GGA r²SCAN and the screened hybrid HSE06 each relaxed all the atoms, at a fixed lattice. The learned potential PET-MAD, which knows no charge, relaxed 42 starts near this site and proposed 10 forms. Rough neutral single points, and then the relaxed states' orbitals, suggested which charges could be stable with the Fermi level between about 0.0 and 4.1 eV on HSE06's scale below. No charge past ±4 was tried, nor past ±2 in a cell that differs from the clean one only by an O atom or an added H. r²SCAN relaxed the likeliest forms, and some that were built by rule, with the charge +2, +1, 0 or −1. In each charge that it held, it also relaxed any new form among the lowest two that another learned potential found from those forms and 32 or more distortions. That search had two rounds, whose starts and forms are counted together, repeats included. The second had more and other distortions, and handed up to twice as many forms to r²SCAN. HSE06 relaxed the lowest of them and further starts, with the charge +2, +1, 0 or −1. Each charge's lowest state was then solved again, in every functional, with a free spin and a search for lower electronic states. A charge counts only if it stays at the defect. Its periodic images are removed by this study's own solution of Komsa and Pasquarello's model, with a Gaussian charge and a fitted dipole between layers of calculated permittivity, lined up at the far atoms. As a check, HSE06 relaxed each state again in a cell of twice the area, without that search. A layer's band edges are calculated apart, in the same functional on a k-mesh, and lined up by the potential at its inner atoms. They are the bulk material's, and lack a thin layer's confinement, though a monolayer's are those of the lone sheet. A crystal's have r²SCAN's shift from spin–orbit coupling, which nothing else has, and a glass's lie in the tails of its bands. No energy has vibrations or temperature.", "known_errors": "Against 10 measured levels of dangling bonds at Si and SiC under SiO₂, HSE06 was 0.58 eV off on average (28% of the gap). That failed our check, as it did no better between like cases than predicting no change. On Si its +1/0 levels were on average 0.31 eV too low (28%), and its 0/−1 levels 0.13 eV too high (12%). On SiC those of a C adatom over a second-layer C, which may not be the measured centre, were 2.01 eV too high (62%). Against 46 measured levels of main-group defects in bulk crystals, placed in the middle of such stacks' channels, HSE06 gave a value for 43, and was 0.13 eV off on average (7% of the gap). That missed our marks, but beat predicting no change between like cases. Against 24 measured levels of transition metals placed likewise, HSE06 was 0.18 eV off on average (13% of the gap). That passed our check. Against 9 measured levels in insulators, which are less surely assigned, HSE06 gave a value for 7, and was 0.54 eV off on average (8% of the insulator's calculated gap), mostly too low. That missed our marks, but beat predicting no change between like cases. Against 36 measured valence offsets at insulators, HSE06 was 0.73 eV off on average (36% of their size), mostly too low. That missed our marks, but beat predicting no change between like cases. HSE06's isotropic hyperfine couplings were a median of 22% from 9 measured ones. That missed our marks, but beat predicting no change between like cases. A 4×4 k-mesh moved r²SCAN's formation energies of seven defects by up to 0.03 eV (about 1%) in a stack on Si that is 12 Å wide, and a Si vacancy's by 0.18 eV (about 5%) in one of 11 Å. The search for forms had one round unless the method says two, and it can miss a lower one, above all in a glass. After one round, a harder search put some charge over 0.1 eV lower in r²SCAN in 18 of 70 random defects, by 0.55 eV on average (19% of those formation energies) and up to 1.3. After two, a third round did so in 8 of 50 others, by 0.47 eV on average (23% of those formation energies) and up to 1.0. A state with fewer than two unpaired electrons had our DFT code's light search for lower electronic states, and its standard one lowered none of 180 such states. In 139 defects, VASP's r²SCAN levels on the same structures differed by 0.02 eV on average (0.8% of the first layer's HSE06 gap).", "notes": ["In HSE06 these atoms have left their sites in the clean stack, by up to 1.6 Å: in charge +2 and 0, O210. The energies and levels of such a charge include that rearrangement.", "In charge +2 and 0 the atoms ended in different forms in HSE06 and r²SCAN, so part of their difference is one of structure.", "In HSE06's charge +2 the stack's own anions have bonded to each other (O195–O196), which takes two holes. A level that makes such a bond may be the stack's own, and the search reaches it beside only some defects.", "The defect may have further levels in its own layer's wider gap, since a charge whose orbital lies in the bands of amorphous InGaZn₄O₇ can't be kept on it here.", "A level within about 1 eV of an edge of amorphous HfO₂ may be that of a carrier which the glass traps by itself, beside the defect.", "In HSE06 the valence band of amorphous HfO₂ reaches into the gap of amorphous InGaZn₄O₇, to 0.26 eV, so a level or a Fermi level under that lies in that band.", "In the cell of twice the area, the stack rearranged far from the defect in charge +2 and 0, so that gives no check."], "conventions": "Edges, levels and orbitals count from each functional's own valence edge of amorphous InGaZn₄O₇, where that layer comes nearest to the defect. A formation energy has the Fermi level there, and exchanges atoms with Ge and hcp Hf. A solid element has its r²SCAN structure, a dense k-mesh, and no spin unless it's Cr, Mn, Fe, Co or Ni. A hybrid's energy for a metal is a doubtful zero, as the program often warned there of an unstable state, and its search lowered Co and Ni by 0.1 to 0.3 eV an atom. Atoms keep their numbers in the clean stack. The near atoms' places count from the defect's centre, with z across the layers. Each is at its periodic image nearest that, so a bond may cross the cell's edge. An IAO charge is an atom's charge in our DFT code's intrinsic atomic orbitals. A distortion includes any shift of whole layers against each other, which so small a cell can exaggerate.", "the_site_in_the_clean_stack_in_HSE06": {"atoms": [{"atom": "Hf175", "bonds_angstrom": ["O 1.939", "O 1.977", "O 2.015", "O 2.046", "O 2.187"], "iao_charge": 1.47}]}, "band_edges_eV": {"HSE06": {"amorphous InGaZn₄O₇": {"valence": 0.0, "conduction": 2.47}, "amorphous HfO₂": {"valence": 0.26, "conduction": 5.82}}, "HISS": {"amorphous InGaZn₄O₇": {"valence": 0.0, "conduction": 3.4}, "amorphous HfO₂": {"valence": 0.3, "conduction": 6.66}}, "TASK": {"amorphous InGaZn₄O₇": {"valence": 0.0, "conduction": 2.25}, "amorphous HfO₂": {"valence": 0.08, "conduction": 5.4}}, "r²SCAN": {"amorphous InGaZn₄O₇": {"valence": 0.0, "conduction": 1.32}, "amorphous HfO₂": {"valence": 0.13, "conduction": 4.57}}}, "lowest held charges as the Fermi level rises through the gap of amorphous InGaZn₄O₇": {"HSE06": ["+2", "0"], "HISS": ["+2", "0"], "TASK": ["+2", "0"], "r²SCAN": ["+2", "0"]}, "charge_transition_levels": [{"charges": "+2/0", "eV": {"HSE06": 1.19, "HISS": 1.67, "TASK": 0.04, "r²SCAN": 0.21}, "against amorphous InGaZn₄O₇": {"in the gap": ["HSE06", "HISS", "TASK", "r²SCAN"]}, "in_HSE06": {"both_charges_can_be_the_lowest": true, "note": "The two charges differ in their bonds, so the distortion and any relaxation energy include that rebonding, which may have a barrier.", "from the edges of amorphous InGaZn₄O₇, eV": {"over_valence": 1.19, "under_conduction": 1.28}, "from the edges of amorphous HfO₂, eV": {"over_valence": 0.93, "under_conduction": 4.62}}}], "charge_states": [{"charge": "+2", "formation_energy_eV": {"HSE06": 2.76, "HISS": 2.01, "r²SCAN": 4.91}, "in_HSE06": {"net_spin_moment_mu_B": 0, "atoms": [{"atom": "Ge264", "bonds_angstrom": {"O210": 1.725, "O236": 1.77, "O243": 1.775, "O220": 1.839}, "bond_angles_degrees": [102.2, 105.1, 109.2, 111.9, 113.5, 114.3], "iao_charge": 1.52}, {"atom": "Zn29", "bonds_angstrom": {"O191": 1.925, "O68": 1.982, "O116": 1.997, "O122": 2.086}, "bond_angles_degrees": [85.2, 95.1, 113.9, 114.4, 117.2, 126.3], "iao_charge": 1.49, "iao_charge_in_the_clean_stack": 1.49}, {"atom": "O243", "bonds_angstrom": {"Ge264": 1.775, "Hf174": 2.21, "Hf150": 2.568}, "bond_angles_degrees": [95.7, 125.0, 137.9], "iao_charge": -0.88, "iao_charge_in_the_clean_stack": -0.95}, {"atom": "Zn36", "bonds_angstrom": {"O68": 1.946, "O97": 2.008, "O190": 2.018, "O220": 2.18}, "bond_angles_degrees": [80.6, 82.9, 100.9, 109.6, 135.4, 157.6], "iao_charge": 1.48, "iao_charge_in_the_clean_stack": 1.49}, {"atom": "Zn37", "bonds_angstrom": {"O117": 1.968, "O137": 1.979, "O127": 2.028, "O220": 2.123}, "bond_angles_degrees": [100.2, 101.4, 101.9, 113.4, 113.8, 123.1], "iao_charge": 1.49, "iao_charge_in_the_clean_stack": 1.5}, {"atom": "O210", "bonds_angstrom": {"Ge264": 1.725, "Hf158": 2.228, "Hf168": 2.432}, "bond_angles_degrees": [84.6, 127.9, 129.9], "iao_charge": -0.85, "iao_charge_in_the_clean_stack": -0.84}, {"atom": "Hf150", "bonds_angstrom": {"O191": 2.018, "O80": 2.071, "O239": 2.082, "O195": 2.13, "O245": 2.167, "O234": 2.203, "O243": 2.568}, "iao_charge": 1.55, "iao_charge_in_the_clean_stack": 1.57}, {"atom": "O196", "bonds_angstrom": {"O195": 1.446, "Hf158": 2.218, "Hf159": 2.245, "Hf163": 2.303}, "bond_angles_degrees": [70.0, 101.7, 109.4, 118.7, 122.1, 130.4], "iao_charge": -0.42, "iao_charge_in_the_clean_stack": -0.8}], "new_bonds_angstrom": {"Zn29–O122": 2.09, "Zn46–O245": 2.28, "Hf150–O243": 2.57, "Hf158–O210": 2.23, "Hf168–O210": 2.43, "Hf181–O237": 2.5, "O195–O196": 1.45, "O210–Ge264": 1.73, "O220–Ge264": 1.84, "O236–Ge264": 1.77, "O243–Ge264": 1.78}, "broken_bonds_angstrom": {"Zn29–O243": 2.91, "Zn36–O243": 2.79, "Zn37–O210": 3.5, "Hf150–O196": 2.98, "Hf164–O233": 2.88, "Hf168–O218": 3.31, "Hf181–O251": 2.91, "Hf182–O210": 3.22}, "largest_move_of_a_host_atom_angstrom": {"within 5 Å": 1.51, "beyond": 0.35}, "included_correction_for_periodic_images_eV": 0.12, "near_atoms_angstrom": {"Ge264": [-0.19, -0.46, -0.55], "O243": [1.54, -0.12, -0.32], "O236": [-1.11, 1.01, -0.88], "O210": [-0.93, -1.31, 0.76], "O195": [1.0, 0.31, 2.18], "O220": [-0.29, -1.36, -2.15], "Hf158": [-0.44, -1.17, 2.93], "O191": [1.91, 2.58, -0.3], "Hf150": [2.49, 1.58, 1.35], "O139": [-2.0, 0.15, 2.64], "Zn24": [-0.67, 2.2, -2.5], "Zn36": [1.54, -0.6, -3.06], "Hf145": [-2.93, 1.92, -0.24], "O213": [0.76, -2.68, 2.45], "Hf174": [3.48, -1.08, -0.79], "Zn29": [2.31, 2.04, -2.1], "O131": [-3.12, -2.01, -0.51], "O190": [2.31, -2.16, -2.05], "O196": [0.96, 0.41, 3.62], "O68": [1.04, 1.25, -3.41], "Hf168": [-3.24, -1.32, 1.51], "Zn37": [-0.17, -3.46, -1.9], "O245": [4.11, 0.56, 0.33], "O80": [1.84, 2.85, 2.85], "O117": [0.88, -4.32, -0.48], "O116": [3.71, 0.64, -2.35], "O239": [3.76, 0.86, 2.84], "O127": [-1.98, -4.35, -1.65], "Hf159": [0.55, 2.41, 4.55], "O234": [4.02, 3.17, 1.37], "Hf163": [3.03, -0.09, 4.48], "O97": [2.8, -1.23, -4.49], "O122": [2.45, 3.62, -3.46], "O137": [0.47, -4.41, -3.51]}}, "higher_forms_without_the_electronic_search": {"HSE06": [{"eV_higher": 0.03, "net_spin_moment_mu_B": 0, "new_bonds_angstrom": {"Ga6–O238": 1.89, "O94–Hf153": 2.81, "O131–O210": 1.44, "Hf158–O210": 2.8, "Hf181–O237": 2.48, "O195–Ge264": 1.85, "O210–Ge264": 1.92, "O220–Ge264": 1.97, "O236–Ge264": 1.77, "O243–Ge264": 1.79}, "broken_bonds_angstrom": {"Ga6–O131": 2.75, "Zn37–O210": 2.72, "Hf164–O233": 2.87, "Hf170–O238": 3.15, "Hf181–O251": 3.09}}], "r²SCAN": [{"eV_higher": 0.65, "net_spin_moment_mu_B": 0, "new_bonds_angstrom": {"Hf181–O237": 2.53, "O195–Ge264": 1.74, "O210–O220": 1.5, "O210–Ge264": 1.86, "O236–Ge264": 1.74, "O243–Ge264": 1.74}, "broken_bonds_angstrom": {"Hf164–O233": 2.88, "Hf181–O251": 2.87, "Hf182–O210": 3.88}}]}}, {"charge": "0", "formation_energy_eV": {"HSE06": 5.15, "HISS": 5.36, "r²SCAN": 5.33}, "in_HSE06": {"net_spin_moment_mu_B": 0, "atoms": [{"atom": "Ge264", "bonds_angstrom": {"O210": 1.744, "O243": 1.757, "O195": 1.761, "O236": 1.762}, "bond_angles_degrees": [95.0, 98.3, 108.0, 110.2, 117.8, 126.9], "iao_charge": 1.55}, {"atom": "Zn29", "bonds_angstrom": {"O191": 1.949, "O68": 1.988, "O116": 1.999, "O122": 2.161}, "bond_angles_degrees": [80.8, 99.2, 105.8, 112.3, 120.1, 130.5], "iao_charge": 1.49, "iao_charge_in_the_clean_stack": 1.49}, {"atom": "O243", "bonds_angstrom": {"Ge264": 1.757, "Zn36": 2.072, "Hf174": 2.219}, "bond_angles_degrees": [90.8, 121.8, 141.1], "iao_charge": -0.98, "iao_charge_in_the_clean_stack": -0.95}, {"atom": "Zn37", "bonds_angstrom": {"O220": 1.922, "O117": 1.993, "O127": 2.017, "O137": 2.091}, "bond_angles_degrees": [93.4, 98.5, 101.0, 103.4, 119.0, 133.6], "iao_charge": 1.49, "iao_charge_in_the_clean_stack": 1.5}, {"atom": "O210", "bonds_angstrom": {"Ge264": 1.744, "Hf168": 2.27, "Hf158": 2.322}, "bond_angles_degrees": [89.1, 98.9, 133.2], "iao_charge": -0.85, "iao_charge_in_the_clean_stack": -0.84}, {"atom": "Hf150", "bonds_angstrom": {"O80": 2.0, "O239": 2.055, "O191": 2.061, "O195": 2.067, "O234": 2.204, "O245": 2.251}, "iao_charge": 1.53, "iao_charge_in_the_clean_stack": 1.57}, {"atom": "O196", "bonds_angstrom": {"Hf159": 2.073, "Hf163": 2.084, "Hf158": 2.151}, "bond_angles_degrees": [108.6, 123.5, 127.1], "iao_charge": -0.77, "iao_charge_in_the_clean_stack": -0.8}, {"atom": "Hf168", "bonds_angstrom": {"O238": 2.031, "O77": 2.041, "O254": 2.144, "O131": 2.145, "O250": 2.18, "O210": 2.27, "O139": 2.31}, "iao_charge": 1.58, "iao_charge_in_the_clean_stack": 1.53}], "new_bonds_angstrom": {"Hf158–O210": 2.32, "Hf168–O210": 2.27, "O195–Ge264": 1.76, "O210–Ge264": 1.74, "O236–Ge264": 1.76, "O243–Ge264": 1.76}, "broken_bonds_angstrom": {"Zn29–O243": 2.5, "Zn37–O210": 3.67, "Hf150–O196": 3.04, "Hf168–O218": 3.36, "Hf182–O210": 3.13}, "largest_move_of_a_host_atom_angstrom": {"within 5 Å": 1.59, "beyond": 0.32}, "included_correction_for_periodic_images_eV": 0.0, "near_atoms_angstrom": {"Ge264": [0.0, 0.0, 0.0], "O210": [-0.96, -1.25, 0.75], "O243": [1.45, -0.22, -0.97], "O195": [0.78, 0.52, 1.49], "O236": [-1.1, 1.13, -0.79], "Hf158": [-0.29, -0.94, 2.95], "O191": [1.88, 2.55, -0.22], "O139": [-1.94, 0.24, 2.68], "Zn36": [1.34, -0.68, -2.99], "Zn24": [-0.66, 2.13, -2.53], "Hf150": [2.47, 1.7, 1.56], "O220": [-0.17, -1.85, -2.97], "O213": [0.79, -2.51, 2.36], "Hf145": [-2.94, 2.0, -0.16], "Zn29": [2.25, 1.9, -2.02], "Hf168": [-3.12, -1.33, 1.46], "O131": [-3.09, -2.0, -0.58], "Hf174": [3.49, -1.07, -0.85], "O68": [1.01, 1.26, -3.43], "O238": [-3.84, 0.38, 0.63], "Zn37": [-0.25, -3.53, -2.03], "O245": [4.02, 0.55, 0.39], "O196": [1.06, 0.43, 3.93], "O77": [-2.05, -2.35, 2.87], "O117": [0.8, -4.32, -0.54], "O116": [3.78, 0.65, -2.34], "O80": [1.89, 3.0, 2.97], "O239": [3.76, 0.87, 2.93], "O127": [-2.05, -4.4, -1.74], "Hf159": [0.61, 2.31, 4.68], "O234": [3.97, 3.3, 1.36], "Hf163": [2.97, -0.1, 4.57], "O254": [-4.48, -2.96, 1.18], "O122": [2.49, 3.51, -3.44], "O250": [-4.8, -0.67, 2.68], "O137": [0.35, -4.64, -3.7]}}, "higher_forms_without_the_electronic_search": {"r²SCAN": [{"eV_higher": 0.04, "net_spin_moment_mu_B": 0, "new_bonds_angstrom": {"Hf158–O210": 2.33, "Hf168–O210": 2.27, "O195–Ge264": 1.77, "O210–Ge264": 1.75, "O236–Ge264": 1.77, "O243–Ge264": 1.76}, "broken_bonds_angstrom": {"Zn29–O243": 2.48, "Zn37–O210": 3.65, "Hf150–O196": 3.04, "Hf168–O218": 3.36, "Hf182–O210": 3.09}}, {"eV_higher": 0.14, "net_spin_moment_mu_B": 0, "new_bonds_angstrom": {"O195–Ge264": 1.87, "O210–Ge264": 1.76, "O220–Ge264": 2.18, "O236–Ge264": 1.82, "O243–Ge264": 1.8}}]}}], "to_add_to_HSE06's_formation_energies_eV": {"with Hf from amorphous HfO₂ that is in equilibrium with the element O": -10.39}, "charges_tried_and_not_held": {"HSE06": {"+1": "an electron lay in the stack's own empty states, wholly or in part", "−1": "an electron lay in the stack's own empty states, wholly or in part"}, "r²SCAN": {"+1": "a hole lay in the stack's own filled states, wholly or in part", "−1": "an electron lay in the stack's own empty states, wholly or in part"}}, "agreement_of_the_functionals": {"formation_energies_of_one_sign": "2 of 2"}, "run_times": ["r²SCAN relaxation in our DFT code, 16 runs (263 atoms): 108 to 3,004 s each on 16 vCPUs (AMD EPYC, Intel Xeon, Intel Xeon 6975P-C).", "search of the defect's forms with the learned potential PET-MAD, 2 runs (263 atoms): 352 to 380 s each on 16 vCPUs (AMD EPYC).", "r²SCAN single point with a search for lower states in our DFT code, 3 runs (263 atoms): 173 to 267 s each on 32 vCPUs (AMD EPYC, Intel Xeon).", "r²SCAN rough single points on the proposed forms in our DFT code, 4 runs (263 atoms): 52 to 531 s each on 16 vCPUs (AMD EPYC, AMD EPYC 9755, Intel Xeon).", "relaxations with a learned potential, and not DFT, 3 runs (263 atoms): 8 to 15 s each on one shared H100.", "HSE06 relaxation in our DFT code, 2 runs (263 to 526 atoms): 42 to 44 s each on one H200.", "HSE06 single point with a search for lower states in our DFT code (263 atoms): 1,211 s on 32 vCPUs (AMD EPYC).", "HSE06 relaxation in our DFT code, 4 runs (263 atoms): 484 to 1,126 s each on 32 vCPUs (AMD EPYC, Intel Xeon).", "HSE06 relaxation in our DFT code, 4 runs (263 to 526 atoms): 59 to 102 s each on one H100.", "HSE06 single point with a search for lower states in our DFT code, 2 runs (263 atoms): 65 to 67 s each on one H100.", "HISS single point with a search for lower states in our DFT code, 2 runs (263 atoms): 80 to 101 s each on one H100.", "HISS single point with a search for lower states in our DFT code (263 atoms): 1,617 s on 32 vCPUs (AMD EPYC).", "TASK single point with a search for lower states in our DFT code, 2 runs (263 atoms): 22 to 27 s each on one H100.", "TASK single point with a search for lower states in our DFT code (263 atoms): 174 s on 32 vCPUs (AMD EPYC).", "r²SCAN relaxation in our DFT code (263 atoms): 17 s on one H100."]}